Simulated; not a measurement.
{"formula": "SrGdAuSe3", "space_group": "Cmcm", "property": "refractive index and optical absorption", "method": {"name": "r²SCAN+rVV10 by independent particles, moved to HSE06's gap, without excitons, local fields, phonons or spin–orbit coupling", "program": "dft", "known_error": "We have no test on magnets, and in our tests on 54 other crystals with direct gaps over 1.2 eV, it missed the refractive index measured below the gap by 3% on average."}, "notes": ["Spin–orbit coupling, which is left out, narrows the band gap by an estimated 0.07 eV, and may move the onsets by as much.", "The onsets share the error of HSE06's gap. In our tests on 150 semiconductors to which it gave 1 to 4 eV, HSE06 missed the measured gap by 0.3 eV on average, and was up to about 1 eV too narrow in ionic ones.", "The remaining notes are on the crystal's structure and ground state.", "The gap in r²SCAN+rVV10 is typically 20 to 30% too narrow, by our tests.", "r²SCAN+rVV10 can choose the wrong magnetic order, or give one to a crystal that really has none."], "caution": "Some of these results are doubtful; see the notes after them.", "structure": {"cell": {"a": 4.142, "b": 13.745, "c": 10.665}, "sites": [["Sr", "4c", 0, 0.243, 0.25], ["Gd", "4a", 0, 0, 0], ["Au", "4c", 0, 0.5322, 0.25], ["Se", "4c", 0, 0.9105, 0.25], ["Se", "8f", 0, 0.3558, 0.5557]], "relaxed_in": "r²SCAN+rVV10", "starting_structure": "a calculated one from the Alexandria database"}, "values": {"refractive_index_at_long_wavelengths": 2.74, "electronic_permittivity": 7.51, "refractive_index_at_589_nm": 3.1, "refractive_index_at_589_nm_by_polarisation": {"along a": 3.14, "along b": 3.04, "along c": 3.13}, "birefringence_at_long_wavelengths": 0.036, "birefringence_at_589_nm": 0.104, "abbe_number": null, "onset_of_direct_absorption_at_1_per_μm_eV": 2.16, "onset_above_band_gap_eV": 0.2, "onset_of_direct_absorption_at_10_per_μm_eV": 2.91, "direct_absorption_at_589_nm_per_μm": 0.69, "efficiency_of_an_ideal_solar_cell_0.5_μm_thick_by_direct_absorption_percent": 18.5}, "ground_state": {"method": "r²SCAN+rVV10", "program": "dft", "energy_above_hull_meV_per_atom": 36, "magnetic_order": "antiferromagnetic", "kind_of_order_is_decided_in_this_method": false}, "notes_on_the_results": {"notes": ["Every transition is moved up by 0.46 eV, which makes the least direct gap 2.00 eV, as in HSE06. The band gap in HSE06 is 1.96 eV, and without phonons nothing is absorbed between the two.", "The transition across r²SCAN+rVV10's least direct gap, at Γ, is allowed: its Kane energy 2|p|²/m is 1.31 eV, as a mean over polarisations (3.9 along a, 0.00 along b and 0.00 along c). Another strong transition lies only 0.08 eV higher, and isn't counted.", "Some polarisation reaches 1 per μm at 2.05 eV, and at 2.33 eV all of them do, a spread of 0.29 eV. By axis, it is first reached at 2.05 eV along a, 2.33 eV along b and 2.13 eV along c.", "Up to 9 eV, the mean ε₂, smoothed by 0.1 eV, has a peak of 11 at 4.7 eV.", "Light of 589 nm lies above the direct gap, so the index there is the real part of a complex one, which we haven't tested and which can change fast with the wavelength. The mean index rises by 0.2447 from 656 to 486 nm, for an Abbe number of 8.6, which doesn't count, since the crystal absorbs at or near those wavelengths.", "Sunlight (AM1.5G) offers 15.4 mA/cm² above the band gap of 1.96 eV, of which a film 500 nm thick on a mirror, with no reflection at its front, absorbs 12.2. With only the radiative loss of a perfect absorber with that gap, a film's efficiency would be 18.5%.", "In a magnet one shift for all transitions is crude, and those within an ion's own shell, which colour many such crystals, are missing. If p, d or f levels of Au form a band edge, spin–orbit coupling mixes them, which can shrink the spread between polarisations. r²SCAN+rVV10 misplaces the f levels of Gd, so the transitions from or to them are unreliable.", "The remaining notes are on the crystal's structure and ground state.", "The magnetic order is undecided, since the lowest states are too close to rank with confidence.", "The gap depends on the order: in r²SCAN+rVV10 and on the same k-points, another state, with a net moment of 7.0 μB per formula unit, has a gap that is 0.15 eV narrower."]}, "run_times": {"this_property": ["HSE06 single point with band energies (12 atoms, 24 k-points, bands at 4 k-points, spin-polarised): 86 s on 16 vCPUs (Intel Xeon).", "PBEsol+U single point (12 atoms, 12 k-points, spin-polarised): 21 s on 4 vCPUs (Intel Xeon).", "HSE06 single point (12 atoms, 24 k-points, spin-polarised): 1.9 min on 16 vCPUs (Intel Xeon).", "r²SCAN+rVV10 single point with independent-particle optics (12 atoms, 144 k-points, 185 bands, k·p interpolation between the k-points, spin-polarised): 2.3 min on 16 vCPUs (Intel Xeon).", "r²SCAN+rVV10 single point with independent-particle optics (12 atoms, 144 k-points, 1 k-point for the optics, 56 empty bands, spin-polarised): 94 s on 16 vCPUs (Intel Xeon).", "Together these used 2.0 vCPU-hours."]}}